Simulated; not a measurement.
{"material": "β-Al₀.₇₅Ga₁.₂₅O₃/β-Al₀.₇₅In₀.₂₅GaO₃ on β-Ga₂O₃(−201)", "family": "junctions of β-Ga₂O₃'s alloys", "design": {"substrate": "beta-Ga2O3", "face": "-201", "first": "beta-Al0.75Ga1.25O3", "second": "beta-Al0.75In0.25GaO3"}, "junction": "β-Al₀.₇₅Ga₁.₂₅O₃/β-Al₀.₇₅In₀.₂₅GaO₃ on β-Ga₂O₃(−201)", "structure": "β-gallia", "substrate": "β-Ga₂O₃", "face": "(−201)", "method": {"program": "dft", "version": "0.2.0 for most permittivities and relaxations of superlattices", "settings": "PAW at 520 eV. Each layer is relaxed in r²SCAN as a strained bulk crystal. Its band edges are those of a dielectric-dependent hybrid, which is PBE0 with its share of exact exchange set once to the inverse of the layer's electronic permittivity in r²SCAN. r²SCAN adds the shifts from a finer k-mesh and from spin–orbit coupling. The potentials at the atoms of an r²SCAN superlattice line up the two layers, whose middles are held while the interfaces relax, and the barriers are the mean of its two interfaces'."}, "check_against_measurements": {"summary": "The barrier for electrons was compared with 10 measured junctions of β-(Al,Ga)₂O₃ on β-Ga₂O₃ (Bhuiyan et al., 2020, 2021 and 2023; Wakabayashi et al., 2018), each a valence offset from photoemission plus measured gaps, with up to 52% Al, which was rounded to eighths. Its mean error was 0.07 eV in a value and 0.12 eV in a change between two junctions, but nine of the ten come from one laboratory and are uncertain by 0.15 to 0.2 eV, and four are on (100), which isn't offered here since its calculated value depends by up to 0.2 eV on where the alloy's cell is cut. The barrier for holes, on which the type of alignment rests, failed its check, and the face's effect, alloys with In or more Al, other substrates and the gaps are unchecked.", "properties": {"barrier for electrons": {"bar": "met", "least_change_taken_as_resolved": "0.2 eV"}}, "failed": {"barrier for holes": "an error in a change of 0.133 eV, against a bar of 0.06 and 0.125 for predicting no change"}}, "warnings": "An alloy is one small ordered cell, the interfaces are undoped, and the atoms don't vibrate. Whether a layer could be grown, or would relax its strain, separate or take another structure, is untested.", "definitions": "The barrier for electrons is the second layer's conduction edge less the first's, and that for holes is the first's valence edge less the second's. Of the four methods, the last is the result, and the only one that the check against measurements speaks of. The substrate only sets the lattice in the plane. Strain is positive under tension, against a lattice that in an alloy is interpolated linearly between calculated ones.", "barriers_from_the_first_layer_into_the_second_eV": {"r²SCAN": {"electrons": -0.018, "holes": -0.139}, "HSE06": {"electrons": -0.034, "holes": -0.144}, "dielectric-dependent hybrid": {"electrons": -0.045, "holes": -0.16}, "that hybrid with spin–orbit coupling": {"electrons": -0.045, "holes": -0.159}}, "calculated_alignment": "between straddling and staggered, as one barrier is under 0.1 eV", "layers": [{"material": "β-Al₀.₇₅Ga₁.₂₅O₃", "is_an_ordered_model_of_an_alloy": true, "strains_along_the_cell_vectors_in_the_plane_percent": [1.42, 1.6], "principal_strains_in_the_plane_percent": [1.42, 1.6], "strain_along_the_growth_percent": -1.12, "mean_bonds_A": {"Al–O": 1.952, "Ga–O": 2.003, "Ga–O in tetrahedra": 1.851}, "electronic_permittivity_r2scan": 3.48, "share_of_exact_exchange": 0.288, "orbitals_of_the_edges_r2scan": {"valence": {"O 2p": 0.984, "Ga 3d": 0.01}, "conduction": {"O 2s": 0.306, "O 2p": 0.051, "Al 3s": 0.138, "Ga 4s": 0.497, "Ga 4p": 0.007}}, "gap_eV": {"r²SCAN": 3.48, "HSE06": 4.606, "dielectric-dependent hybrid": 5.731, "that hybrid with spin–orbit coupling": 5.731}, "structure_before_relaxing_A": {"symbols": ["O", "O", "O", "O", "O", "O", "O", "O", "O", "O", "O", "O", "Al", "Al", "Al", "Ga", "Ga", "Ga", "Ga", "Ga"], "cell": [[14.736743, 0.0, 0.0], [0.0, 3.039, 0.0], [3.354943, 0.0, 4.591424]], "positions": [[3.277479, 0.0, 0.996339], [10.645851, 1.5195, 0.996339], [13.043268, 0.0, 1.010113], [5.674897, 1.5195, 1.010113], [8.198485, 0.0, 1.216727], [15.566856, 1.5195, 1.216727], [9.893202, 0.0, 3.374697], [2.52483, 1.5195, 3.374697], [5.048419, 0.0, 3.581311], [12.41679, 1.5195, 3.581311], [14.814208, 0.0, 3.595085], [7.445836, 1.5195, 3.595085], [5.030622, 0.0, 0.027549], [12.398994, 1.5195, 0.027549], [13.061064, 0.0, 4.563876], [5.692693, 1.5195, 4.563876], [14.70209, 0.0, 1.767698], [7.333718, 1.5195, 1.767698], [3.389597, 0.0, 2.823726], [10.757969, 1.5195, 2.823726]]}, "structure_after_relaxing_A": {"symbols": ["O", "O", "O", "O", "O", "O", "O", "O", "O", "O", "O", "O", "Al", "Al", "Al", "Ga", "Ga", "Ga", "Ga", "Ga"], "cell": [[14.736743, 0.0, 0.0], [0.0, 3.039, 0.0], [3.445136, 0.0, 4.581232]], "positions": [[3.366894, 0.0, 0.989491], [10.685802, 1.5195, 0.977762], [13.026165, -0.0, 0.95332], [5.727219, 1.5195, 0.944212], [8.285823, -0.0, 1.168453], [15.57376, 1.5195, 1.206812], [9.942238, 0.0, 3.404323], [2.515341, 1.5195, 3.410379], [5.099283, 0.0, 3.573707], [12.503908, 1.5195, 3.625281], [14.843493, 0.0, 3.618085], [7.559053, 1.5195, 3.590447], [5.052019, 0.0, 0.01432], [12.354915, 1.5195, 0.018298], [13.170861, 0.0, 4.571819], [5.798531, 1.5195, 4.563366], [14.681985, -0.0, 1.752213], [7.394393, 1.5195, 1.723624], [3.406225, 0.0, 2.856964], [10.83089, 1.5195, 2.849446]]}}, {"material": "β-Al₀.₇₅In₀.₂₅GaO₃", "is_an_ordered_model_of_an_alloy": true, "strains_along_the_cell_vectors_in_the_plane_percent": [-0.35, 0.07], "principal_strains_in_the_plane_percent": [-0.35, 0.07], "strain_along_the_growth_percent": 0.08, "mean_bonds_A": {"In–O": 2.132, "Al–O": 1.95, "Ga–O in tetrahedra": 1.846}, "electronic_permittivity_r2scan": 3.5, "share_of_exact_exchange": 0.286, "orbitals_of_the_edges_r2scan": {"valence": {"O 2p": 0.982, "Ga 3d": 0.009}, "conduction": {"O 2s": 0.293, "O 2p": 0.071, "In 5s": 0.152, "Al 3s": 0.124, "Ga 4s": 0.344, "Ga 4p": 0.009}}, "gap_eV": {"r²SCAN": 3.323, "HSE06": 4.428, "dielectric-dependent hybrid": 5.526, "that hybrid with spin–orbit coupling": 5.527}, "structure_before_relaxing_A": {"symbols": ["O", "O", "O", "O", "O", "O", "O", "O", "O", "O", "O", "O", "In", "Al", "Al", "Al", "Ga", "Ga", "Ga", "Ga"], "cell": [[14.736743, 0.0, 0.0], [0.0, 3.039, 0.0], [3.422588, 0.0, 4.676211]], "positions": [[3.292158, 0.0, 1.014738], [10.66053, 1.5195, 1.014738], [13.05815, 0.0, 1.028766], [5.689778, 1.5195, 1.028766], [8.216411, 0.0, 1.239196], [15.584782, 1.5195, 1.239196], [9.942921, 0.0, 3.437015], [2.574549, 1.5195, 3.437015], [5.101181, 0.0, 3.647445], [12.469553, 1.5195, 3.647445], [14.867173, 0.0, 3.661473], [7.498801, 1.5195, 3.661473], [5.031028, 0.0, 0.028057], [12.3994, 1.5195, 0.028057], [13.128303, 0.0, 4.648154], [5.759931, 1.5195, 4.648154], [14.728133, 0.0, 1.800341], [7.359761, 1.5195, 1.800341], [3.431198, 0.0, 2.87587], [10.79957, 1.5195, 2.87587]]}, "structure_after_relaxing_A": {"symbols": ["O", "O", "O", "O", "O", "O", "O", "O", "O", "O", "O", "O", "In", "Al", "Al", "Al", "Ga", "Ga", "Ga", "Ga"], "cell": [[14.736743, 0.0, 0.0], [0.0, 3.039, 0.0], [3.466158, 0.0, 4.676155]], "positions": [[3.111278, 0.0, 1.039505], [10.739568, 1.5195, 0.947756], [13.016521, 0.0, 0.985783], [5.78249, 1.5195, 1.181574], [8.375839, 0.0, 1.210131], [15.530991, 1.5195, 1.225555], [10.169881, 0.0, 3.357777], [2.509757, 1.5195, 3.48436], [4.998786, 0.0, 3.752545], [12.622782, 1.5195, 3.706159], [14.904583, 0.0, 3.676283], [7.354487, 1.5195, 3.623778], [5.032727, 0.0, -0.010642], [12.382154, 1.5195, -0.012887], [13.26635, 0.0, 4.659876], [5.660214, 1.5195, 4.67245], [14.67696, 0.0, 1.803752], [7.489216, 1.5195, 1.767479], [3.36806, 0.0, 2.897434], [11.036377, 1.5195, 2.792878]]}}], "superlattice": {"thicknesses_A": {"β-Al₀.₇₅Ga₁.₂₅O₃": 13.7, "β-Al₀.₇₅In₀.₂₅GaO₃": 14.0}, "atoms_held": [1, 4, 7, 10, 13, 16, 19, 22, 25, 28, 31, 34, 37, 40, 43, 46, 49, 52, 55, 58, 61, 64, 67, 70, 73, 76, 79, 82, 85, 88, 91, 94, 97, 100, 103, 106, 109, 112, 115, 118], "structure_before_relaxing_A": {"symbols": ["O", "O", "O", "O", "O", "O", "O", "O", "O", "O", "O", "O", "O", "O", "O", "O", "O", "O", "O", "O", "O", "O", "O", "O", "O", "O", "O", "O", "O", "O", "O", "O", "O", "O", "O", "O", "Al", "Al", "Al", "Al", "Al", "Al", "Al", "Al", "Al", "Ga", "Ga", "Ga", "Ga", "Ga", "Ga", "Ga", "Ga", "Ga", "Ga", "Ga", "Ga", "Ga", "Ga", "Ga", "O", "O", "O", "O", "O", "O", "O", "O", "O", "O", "O", "O", "O", "O", "O", "O", "O", "O", "O", "O", "O", "O", "O", "O", "O", "O", "O", "O", "O", "O", "O", "O", "O", "O", "O", "O", "In", "In", "In", "Al", "Al", "Al", "Al", "Al", "Al", "Al", "Al", "Al", "Ga", "Ga", "Ga", "Ga", "Ga", "Ga", "Ga", "Ga", "Ga", "Ga", "Ga", "Ga"], "cell": [[14.736743, 0.0, 0.0], [0.0, 3.039, 0.0], [5.997139, 0.0, 27.772161]], "positions": [[3.366894, 0.0, 0.989491], [6.81203, 0.0, 5.570723], [10.257166, 0.0, 10.151955], [10.685802, 1.5195, 0.977762], [14.130938, 1.5195, 5.558994], [2.839331, 1.5195, 10.140226], [13.026165, 0.0, 0.95332], [1.734558, 0.0, 5.534552], [5.179694, 0.0, 10.115784], [5.727219, 1.5195, 0.944212], [9.172355, 1.5195, 5.525444], [12.617491, 1.5195, 10.106676], [8.285823, 0.0, 1.168453], [11.730959, 0.0, 5.749685], [15.176095, 0.0, 10.330917], [0.837017, 1.5195, 1.206812], [4.282153, 1.5195, 5.788044], [7.727289, 1.5195, 10.369276], [9.942238, 0.0, 3.404323], [13.387374, 0.0, 7.985555], [16.83251, 0.0, 12.566787], [2.515341, 1.5195, 3.410379], [5.960477, 1.5195, 7.991611], [9.405613, 1.5195, 12.572843], [5.099283, 0.0, 3.573707], [8.544419, 0.0, 8.154939], [11.989555, 0.0, 12.736171], [12.503908, 1.5195, 3.625281], [15.949044, 1.5195, 8.206513], [4.657437, 1.5195, 12.787745], [14.843493, 0.0, 3.618085], [3.551886, 0.0, 8.199317], [6.997022, 0.0, 12.780549], [7.559053, 1.5195, 3.590447], [11.004189, 1.5195, 8.171679], [14.449325, 1.5195, 12.752911], [5.052019, 0.0, 0.01432], [8.497155, 0.0, 4.595552], [11.942291, 0.0, 9.176784], [12.354915, 1.5195, 0.018298], [1.063308, 1.5195, 4.59953], [4.508444, 1.5195, 9.180762], [13.170861, 0.0, 4.571819], [16.615997, 0.0, 9.153051], [5.32439, 0.0, 13.734283], [5.798531, 1.5195, 4.563366], [9.243667, 1.5195, 9.144598], [12.688803, 1.5195, 13.72583], [14.681985, 0.0, 1.752213], [3.390378, 0.0, 6.333445], [6.835514, 0.0, 10.914677], [7.394393, 1.5195, 1.723624], [10.839529, 1.5195, 6.304856], [14.284665, 1.5195, 10.886088], [3.406225, 0.0, 2.856964], [6.851361, 0.0, 7.438196], [10.296497, 0.0, 12.019428], [10.83089, 1.5195, 2.849446], [14.276026, 1.5195, 7.430678], [2.984419, 1.5195, 12.01191], [13.446685, 0.0, 14.783201], [16.912843, 0.0, 19.459356], [5.642258, 0.0, 24.135511], [6.338232, 1.5195, 14.691452], [9.80439, 1.5195, 19.367607], [13.270548, 1.5195, 24.043762], [8.615185, 0.0, 14.729479], [12.081343, 0.0, 19.405634], [15.547501, 0.0, 24.081789], [16.117897, 1.5195, 14.92527], [4.847312, 1.5195, 19.601425], [8.31347, 1.5195, 24.27758], [3.974503, 0.0, 14.953827], [7.440661, 0.0, 19.629982], [10.906819, 0.0, 24.306137], [11.129655, 1.5195, 14.969251], [14.595813, 1.5195, 19.645406], [18.061971, 1.5195, 24.321561], [5.768545, 0.0, 17.101473], [9.234703, 0.0, 21.777628], [12.700861, 0.0, 26.453783], [12.845164, 1.5195, 17.228056], [16.311322, 1.5195, 21.904211], [19.77748, 1.5195, 26.580366], [15.334193, 0.0, 17.496241], [18.800351, 0.0, 22.172396], [7.529766, 0.0, 26.848551], [8.221446, 1.5195, 17.449855], [11.687604, 1.5195, 22.12601], [15.153762, 1.5195, 26.802165], [10.503247, 0.0, 17.419979], [13.969405, 0.0, 22.096134], [17.435563, 0.0, 26.772289], [17.689894, 1.5195, 17.367474], [6.419309, 1.5195, 22.043629], [9.885467, 1.5195, 26.719784], [15.368134, 0.0, 13.733054], [4.097549, 0.0, 18.409209], [7.563707, 0.0, 23.085364], [7.980818, 1.5195, 13.730809], [11.446976, 1.5195, 18.406964], [14.913134, 1.5195, 23.083119], [8.865014, 0.0, 18.403572], [12.331172, 0.0, 23.079727], [15.79733, 0.0, 27.755882], [15.995621, 1.5195, 18.416146], [19.461779, 1.5195, 23.092301], [8.191194, 1.5195, 27.768456], [10.275624, 0.0, 15.547448], [13.741782, 0.0, 20.223603], [17.20794, 0.0, 24.899758], [17.824623, 1.5195, 15.511175], [6.554038, 1.5195, 20.18733], [10.020196, 1.5195, 24.863485], [13.703467, 0.0, 16.64113], [17.169625, 0.0, 21.317285], [5.89904, 0.0, 25.99344], [6.635041, 1.5195, 16.536574], [10.101199, 1.5195, 21.212729], [13.567357, 1.5195, 25.888884]]}, "structure_after_relaxing_A": {"symbols": ["O", "O", "O", "O", "O", "O", "O", "O", "O", "O", "O", "O", "O", "O", "O", "O", "O", "O", "O", "O", "O", "O", "O", "O", "O", "O", "O", "O", "O", "O", "O", "O", "O", "O", "O", "O", "Al", "Al", "Al", "Al", "Al", "Al", "Al", "Al", "Al", "Ga", "Ga", "Ga", "Ga", "Ga", "Ga", "Ga", "Ga", "Ga", "Ga", "Ga", "Ga", "Ga", "Ga", "Ga", "O", "O", "O", "O", "O", "O", "O", "O", "O", "O", "O", "O", "O", "O", "O", "O", "O", "O", "O", "O", "O", "O", "O", "O", "O", "O", "O", "O", "O", "O", "O", "O", "O", "O", "O", "O", "In", "In", "In", "Al", "Al", "Al", "Al", "Al", "Al", "Al", "Al", "Al", "Ga", "Ga", "Ga", "Ga", "Ga", "Ga", "Ga", "Ga", "Ga", "Ga", "Ga", "Ga"], "cell": [[14.736743, 0.0, 0.0], [0.0, 3.039, 0.0], [5.997139, 0.0, 27.772161]], "positions": [[3.307648, -0.0, 0.937832], [6.81203, 0.0, 5.570723], [10.242909, -0.0, 10.144856], [10.677629, 1.5195, 0.954702], [14.130938, 1.5195, 5.558994], [2.851787, 1.5195, 10.094707], [13.035091, 0.0, 0.93835], [1.734558, 0.0, 5.534552], [5.163437, -0.0, 10.132336], [5.708181, 1.5195, 0.927089], [9.172355, 1.5195, 5.525444], [12.585817, 1.5195, 10.083121], [8.272772, 0.0, 1.145755], [11.730959, 0.0, 5.749685], [15.183254, -0.0, 10.347733], [0.887289, 1.5195, 1.168084], [4.282153, 1.5195, 5.788044], [7.7157, 1.5195, 10.359796], [9.935533, -0.0, 3.394075], [13.387374, 0.0, 7.985555], [17.068296, 0.0, 12.480847], [2.516085, 1.5195, 3.405063], [5.960477, 1.5195, 7.991611], [9.390588, 1.5195, 12.566536], [5.079977, -0.0, 3.55696], [8.544419, 0.0, 8.154939], [11.908875, -0.0, 12.780883], [12.489408, 1.5195, 3.623574], [15.949044, 1.5195, 8.206513], [4.780046, 1.5195, 12.80789], [14.841682, 0.0, 3.596728], [3.551886, 0.0, 8.199317], [7.053328, 0.0, 12.780482], [7.549837, 1.5195, 3.580002], [11.004189, 1.5195, 8.171679], [14.26319, 1.5195, 12.681512], [5.019185, -0.0, 0.001344], [8.497155, 0.0, 4.595552], [11.921902, -0.0, 9.153396], [12.353264, 1.5195, -0.005624], [1.063308, 1.5195, 4.59953], [4.505343, 1.5195, 9.147917], [13.166863, 0.0, 4.55038], [16.615997, 0.0, 9.153051], [5.409172, 0.0, 13.766253], [5.786546, 1.5195, 4.541443], [9.243667, 1.5195, 9.144598], [12.558344, 1.5195, 13.790576], [14.715176, 0.0, 1.708771], [3.390378, 0.0, 6.333445], [6.832967, -0.0, 10.921075], [7.382614, 1.5195, 1.70531], [10.839529, 1.5195, 6.304856], [14.247769, 1.5195, 10.827837], [3.386104, 0.0, 2.810728], [6.851361, 0.0, 7.438196], [10.264316, -0.0, 12.008525], [10.822804, 1.5195, 2.827434], [14.276026, 1.5195, 7.430678], [3.181071, 1.5195, 11.924839], [13.495329, 0.0, 14.837714], [16.912843, 0.0, 19.459356], [5.656217, 0.0, 24.14269], [6.344982, 1.5195, 14.718842], [9.80439, 1.5195, 19.367607], [13.258102, 1.5195, 24.091945], [8.606355, -0.0, 14.745101], [12.081343, 0.0, 19.405634], [15.564615, 0.0, 24.063667], [16.122856, 1.5195, 14.935723], [4.847312, 1.5195, 19.601425], [8.349916, 1.5195, 24.302529], [3.983529, -0.0, 14.9804], [7.440661, 0.0, 19.629982], [10.903768, 0.0, 24.287491], [11.078161, 1.5195, 15.014367], [14.595813, 1.5195, 19.645406], [18.073261, 1.5195, 24.33166], [5.778446, -0.0, 17.118934], [9.234703, 0.0, 21.777628], [12.466759, -0.0, 26.548666], [12.845816, 1.5195, 17.237371], [16.311322, 1.5195, 21.904211], [19.789609, 1.5195, 26.58763], [15.353554, 0.0, 17.512172], [18.800351, 0.0, 22.172396], [7.609428, 0.0, 26.806122], [8.239586, 1.5195, 17.44881], [11.687604, 1.5195, 22.12601], [15.033548, 1.5195, 26.785175], [10.507105, -0.0, 17.443429], [13.969405, 0.0, 22.096134], [17.378737, -0.0, 26.775063], [17.693667, 1.5195, 17.376169], [6.419309, 1.5195, 22.043629], [10.060163, 1.5195, 26.783861], [15.382028, 0.0, 13.735947], [4.097549, 0.0, 18.409209], [7.581393, 0.0, 23.110187], [7.983303, 1.5195, 13.756944], [11.446976, 1.5195, 18.406964], [14.917864, 1.5195, 23.113795], [8.86984, -0.0, 18.425996], [12.331172, 0.0, 23.079727], [15.711359, -0.0, 27.729491], [16.008822, 1.5195, 18.437062], [19.461779, 1.5195, 23.092301], [8.316246, 1.5195, 27.703676], [10.239559, -0.0, 15.595713], [13.741782, 0.0, 20.223603], [17.208712, 0.0, 24.895816], [17.824338, 1.5195, 15.524367], [6.554038, 1.5195, 20.18733], [10.062231, 1.5195, 24.912612], [13.722644, -0.0, 16.690047], [17.169625, 0.0, 21.317285], [5.92691, 0.0, 26.004907], [6.642036, 1.5195, 16.561608], [10.101199, 1.5195, 21.212729], [13.372992, 1.5195, 25.978042]]}}, "run_times": ["r²SCAN relaxation of a strained layer in the DFT code, 2 runs (20 atoms): 46 to 77 s each on 16 vCPUs (AMD EPYC, Intel Xeon).", "r²SCAN bands and permittivity of a strained layer in the DFT code, 2 runs (20 atoms): 166 to 299 s each on 16 vCPUs (AMD EPYC).", "r²SCAN, HSE06, dielectric-dependent hybrid and spin–orbit levels of a strained layer in the DFT code, 2 runs (20 atoms): 38 to 43 s each on 16 vCPUs (AMD EPYC).", "r²SCAN relaxation of the superlattice (120 atoms): 139 s on 16 vCPUs (Intel Xeon)."]}